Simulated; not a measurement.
{"step": "Ir(MeCp)(chd)* + H* → Ir(chd)* + MeCpH*", "abbreviations": {"MeCpH": "1-methylcyclopentadiene, C6H8", "MeCp": "methylcyclopentadienyl, C6H7", "chd": "1,3-cyclohexadiene, C6H8"}, "face": "Ir(211)", "about": "Part of a network of reactions for the thermal atomic layer deposition of Ir on itself. The slab was cut from the crystal at rev-vdW-DF2's lattice (a = 3.859 Å), and is 8.5 Å thick, with its lowest 50% of atoms held. It has (111) terraces three atoms wide, between (100) steps. In rev-vdW-DF2's tests of this slab with Cl, CO and an adatom, a finer k-mesh than the energies' moved an energy of adsorption by up to 0.008 eV (0.4%), a wider cell (where the site was the same) by 0.009 eV (0.5%), and more held layers by 0.02 eV (1.2%), where the percentages are of those energies' mean size.", "method": "Plane-wave PAW DFT in our DFT code. rev-vdW-DF2 made the structures and vibrations, from starts that learned potentials proposed, and r²SCAN+rVV10, optB88-vdW and RPBE are single points on those structures. optB88-vdW is close kin to rev-vdW-DF2, so their agreement shows little, and RPBE has no dispersion, so it binds large fragments too weakly. A star marks what is adsorbed. Each fragment is alone in its cell on a clean face, where a film that grows is crowded and rough. Energies are electronic, with no zero-point energy unless they say so. The slab is Ir120, with its lowest 60 atoms held, in a cell of 1.82 nm² by 27.5 Å, with a dipole correction. Its k-mesh is 2×2 shifted for structures and 2×2 shifted for energies, which are extrapolated from a Gaussian smearing of 0.2 eV. Each energy had a search for lower electronic states. rev-vdW-DF2's also tested for a magnet, and the other methods have spin only where it found one. Wavenumbers are with the slab held still, so by the reduced mass the stretch of a bond to one of its atoms is too low, by up to about half where that atom is much the lighter. Reactants and products are each at their lowest found, and apart, from runs that aren't among those timed here. For a metal complex that any cycle doses, a whole silane, H2, O2, O3 and N2O, that is only among the forms in which it lands from the gas. Atoms count as bonded within 1.22 times the sum of their covalent radii plus 0.1 Å, and hollows of different stacking aren't told apart.", "search": "The learned potential PET-MAD began 64 scans, and refined the lowest. Another learned potential climbed from 32 copies of the lowest tops. DFT tried 2 of the lowest paths, and a lower one may exist. Moves between sites and conformers are taken to be faster than the step. One calculator jumped between all these structures, which is the likely cause of any warning on its trajectory's energy.", "known_errors": ["Against 15 barriers of small molecules on Ru, Rh, Ir and NiAl, derived from measurements (three are those of functionals that match molecular beams, one of them RPBE), the mean absolute error was 0.41 eV (46% of the mean size) in rev-vdW-DF2, 0.50 (55%) in r²SCAN+rVV10, 0.35 (39%) in optB88-vdW and 0.16 (18%) in RPBE. On average rev-vdW-DF2 put the 7 from the gas 0.56 eV (77%) too low, the 5 splittings on the surface 0.29 eV (31%) too low and the 3 recombinations 0.28 eV (22%) too high. In rev-vdW-DF2, 29 differences between them of over 0.2 eV (0.87 on average) were 58% off, and 86% had the right sign. So rev-vdW-DF2 missed our pass mark (0.2 eV and 25%, with differences under 50% off and 85% right in sign). RPBE met it. Trends between faces are barely tested. No measured case had a halogen, a precursor or a large ligand, or was on Mo or a silicide.", "In all 26 whole reactions that were checked against tabulated enthalpies (of metal halides, carbonyls and RuO₄), all four methods put the way from the gaseous precursor to the film too far uphill, by a mean 1.6 to 1.9 eV a molecule (47% to 57% of the mean size). Their spread doesn't show this error, and how it's shared among the steps is unknown.", "A random 162 steps were searched again on PET-MAD alone, about three times as hard and from another seed. In rev-vdW-DF2 its top was over 0.1 eV lower (about 14% of a typical barrier) in 24, and that much higher in 11. Only 10 of the lower ones were converged saddles that lead to the products, and those were at most 0.5 eV lower.", "As a test of the program alone, VASP made r²SCAN+rVV10 single points on the same structures for 1099 steps of smaller fragments without spin. Its barriers differed from our DFT code's by a mean 0.004 eV (0.6% of their mean size), and by at most 0.03."], "outcome": "The top is a saddle that was converged on DFT's forces, with a negative curvature along its mode. DFT relaxations from its two sides gave the structures before and after it. Those could stop at 0.05 eV/Å, so either may be a shelf and no true minimum. It's the highest point of a path of several stages, not all of which DFT followed.", "top_above_the_reactants_eV": {"r²SCAN+rVV10": 2.27, "optB88-vdW": 2.22, "RPBE": 2.47}, "reaction_energy_eV": {"rev-vdW-DF2": -1.07, "r²SCAN+rVV10": -1.08, "optB88-vdW": -1.16, "RPBE": -1.34, "range": "0.27 eV, 23% of their mean size (0.09 eV without RPBE)", "signs": "agree"}, "rates": {"about": "By transition-state theory, at kT/h over the highest in free energy of the top and the two sides, with no tunnelling, diffusion or count of equivalent paths. Where two fragments meet, a constant is per site, and is to be multiplied by both coverages. The adsorbate's atoms vibrate harmonically on a rigid slab, with imaginary modes and those under 50 cm⁻¹ raised to that, which understates the entropy of what is loosely bound.", "°C": [200, 300, 400], "forward": {"rev-vdW-DF2_zero_point_change_to_the_top_eV": 0.04, "rev-vdW-DF2_prefactor_over_the_top_at_300_°C_per_s": "4.5e+12", "log10_rate_constant_per_s": {"rev-vdW-DF2": [-11.1, -6.9, -4.0], "r²SCAN+rVV10": [-12.1, -7.7, -4.7], "optB88-vdW": [-11.4, -7.2, -4.3], "RPBE": [-14.1, -9.4, -6.1], "range": [3.0, 2.5, 2.1], "range_without_RPBE": [1.0, 0.8, 0.7]}}, "backward": {"rev-vdW-DF2_zero_point_change_to_the_top_eV": -0.1, "rev-vdW-DF2_prefactor_over_the_top_at_300_°C_per_s": "3.6e+12", "log10_rate_constant_per_s": {"rev-vdW-DF2": [-21.1, -15.2, -11.0], "r²SCAN+rVV10": [-22.2, -16.1, -11.8], "optB88-vdW": [-22.4, -16.2, -11.9], "RPBE": [-26.9, -20.0, -15.1], "range": [5.8, 4.8, 4.1], "range_without_RPBE": [1.3, 1.0, 0.9]}}}, "in_rev-vdW-DF2": {"apart": {"Ir(MeCp)(chd)*": "Ir to 5 Ir; C to 1 Ir (×7)", "H*": "H to 2 Ir", "Ir(chd)*": "Ir to 5 Ir; C to 1 Ir (×2)", "MeCpH*": "C to 1 Ir (×4)"}, "along_the_path": {"before": {"eV_against_the_top_on_the_structures_mesh": -1.25, "parting_Ir1–C9_Å": 2.14, "forming_C7–H29_Å": 3.81, "bonded": "Ir to 5 Ir; C to 1 Ir (×4); H to 2 Ir"}, "top": {"eV_against_the_top_on_the_structures_mesh": 0.0, "parting_Ir1–C9_Å": 2.14, "forming_C7–H29_Å": 1.48, "bonded": "Ir to 5 Ir; C to 1 Ir (×4); H to 1 Ir"}, "after": {"eV_against_the_top_on_the_structures_mesh": -0.36, "parting_Ir1–C9_Å": 2.17, "forming_C7–H29_Å": 1.14, "bonded": "Ir to 5 Ir; C to 1 Ir (×3); H to 1 Ir"}}, "at_the_top": {"bonds_to_the_slab_Å": {"Ir1–Ir(s)": [2.71, 2.79, 2.81, 2.84, 2.84], "C6–Ir(s)": [2.21], "C7–Ir(s)": [2.32], "C11–Ir(s)": [2.17], "C13–Ir(s)": [2.05], "H29–Ir(s)": [1.64]}, "own_bonds_Å": {"C2–C6": 1.52, "C6–C7": 1.53, "Ir1–C9": 2.14, "C7–C9": 1.54, "C9–C11": 1.5, "C6–C13": 1.52, "C11–C13": 1.49, "Ir1–C15": 2.21, "Ir1–C17": 2.2, "C15–C17": 1.43, "Ir1–C19": 2.29, "C17–C19": 1.43, "C19–C21": 1.51, "C21–C24": 1.54, "Ir1–C27": 2.26, "C15–C27": 1.43, "C24–C27": 1.51}, "bader_charge_e": 0.1, "bader_charges_e": {"Ir1": 0.3, "C2": 0.0, "C6": -0.04, "C7": -0.09, "C9": -0.08, "C11": -0.09, "C13": -0.12, "C15": -0.1, "C17": -0.09, "C19": -0.07, "C21": 0.05, "C24": 0.05, "C27": -0.07}, "work_function_eV": {"clean": 5.53, "with_it": 4.35}, "d_band_centre_of_the_bonded_atoms_when_clean_eV": -2.12, "largest_move_of_a_slab_atom_Å": 0.26, "wavenumbers_cm-1": "745i 72 76 80 98 116 141 166 202 217 240 251 255 270 294 323 325 366 394 395 431 501 530 541 564 592 639 693 717 780 803 804 823 840 851 866 874 887 915 923 934 976 983 990 997 1004 1029 1040 1057 1086 1093 1110 1112 1138 1151 1202 1213 1220 1241 1248 1268 1288 1309 1336 1370 1379 1402 1411 1413 1444 1452 2005 2733 2888 2899 2923 2934 2934 2955 2958 2963 2963 2965 2972 3018 3051 3056", "structure_Å": "Ir1 0.00 0.00 1.04; C2 1.83 -5.30 1.74; H3 2.89 -5.37 1.42; H4 1.86 -5.15 2.83; H5 1.35 -6.27 1.52; C6 1.07 -4.15 1.10; C7 1.68 -2.78 1.44; H8 2.42 -2.92 2.25; C9 0.53 -1.88 1.92; H10 0.74 -1.65 2.97; C11 -0.74 -2.69 1.82; H12 -1.47 -2.52 2.63; C13 -0.36 -4.11 1.61; H14 -0.58 -4.81 2.43; C15 -0.86 1.56 2.34; H16 -1.67 2.21 2.01; C17 0.51 1.88 2.07; H18 0.77 2.77 1.49; C19 1.46 0.93 2.53; H20 2.49 1.06 2.17; C21 1.31 0.34 3.91; H22 1.96 -0.54 4.03; H23 1.70 1.09 4.63; C24 -0.17 0.01 4.21; H25 -0.29 -1.04 4.53; H26 -0.54 0.61 5.06; C27 -1.04 0.31 3.02; H28 -2.07 -0.07 3.06; H29 2.63 -1.76 0.94; Ir(s) -0.19 1.22 -1.37; Ir(s) 0.35 -1.46 -1.34; Ir(s) 2.25 0.31 -0.68; Ir(s) -2.48 0.73 -0.01; Ir(s) -1.85 -1.94 0.11; Ir(s) 0.91 -4.19 -1.10; Ir(s) 2.78 -2.38 -0.56; Ir(s) -1.48 -4.66 -0.01"}}, "notes": ["Whatever has over nine atoms other than H is in a wider cell than the rest. Each energy is taken against its own cell's clean slab."], "doubts": ["Some of these results are doubtful; see the notes after them."], "notes_on_the_results": {"doubts": ["Ir(MeCp)(chd)* has a ring that lies on the slab, and holds its Ir by only one carbon, so it's well on the way to splitting."]}, "run_times": ["a search for a fragment's poses with the learned potential PET-MAD (148 atoms): 3,500 s on 16 vCPUs (Intel Xeon).", "a search for a step's saddles with the learned potential PET-MAD (149 atoms): 6,873 s on 16 vCPUs (AMD EPYC).", "rev-vdW-DF2 search for a saddle and its ends in our DFT code, with the learned potential PET-MAD choosing the steps (149 atoms): 5,554 s on 16 vCPUs (Intel Xeon).", "rev-vdW-DF2 relaxation of a slab in our DFT code (120 atoms): 117 s on 16 vCPUs (AMD EPYC).", "rev-vdW-DF2 single point on a slab in our DFT code, with a search for lower electronic states, 3 runs (120 to 149 atoms): 104 to 703 s each on 16 vCPUs (AMD EPYC).", "r²SCAN+rVV10 single point on a slab in our DFT code, with a search for lower electronic states, 2 runs (120 to 149 atoms): 311 to 581 s each on 16 vCPUs (AMD EPYC).", "optB88-vdW single point on a slab in our DFT code, with a search for lower electronic states, 2 runs (120 to 149 atoms): 120 to 157 s each on 16 vCPUs (AMD EPYC).", "RPBE single point on a slab in our DFT code, with a search for lower electronic states, 2 runs (120 to 149 atoms): 76 to 231 s each on 16 vCPUs (AMD EPYC, Intel Xeon).", "searches for saddles and their ends with a learned potential, and not DFT (149 atoms): 37 s on one shared H100.", "rev-vdW-DF2 force constants of an adsorbate by finite differences in our DFT code, 5 runs (149 atoms): 1,360 to 6,944 s each on 16 vCPUs (AMD EPYC, Intel Xeon)."]}